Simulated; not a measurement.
{"formula": "Gd2Ru3Ge5", "space_group": "Ibam", "property": "Mössbauer parameters", "of": {"nucleus": "99Ru"}, "method": {"name": "r²SCAN", "program": "dft", "known_error": "In our tests its isomer shifts missed 11 measured ones by 0.06 mm/s on average, of a range of 1.9."}, "notes": ["The parameters are for atoms at rest. Velocities are for the γ ray of 89.4 keV. The coupling is eQVzz, for the excited level's tabulated quadrupole moment Q of +231 mb (Stone, IAEA, INDC(NDS)-0833, 2021). A site's number counts its element's sites in the structure's order.", "The hyperfine field rests on the calculated magnetic order, leaves out its orbital and dipolar parts, which can be as large, and isn't given as a value. In our tests on two oxides, with parallel spins, it was 0.9 and 2.9 times the measured one.", "The isomer shift is against Ru metal, from the density at the nucleus by a straight line that is fitted to the measured shifts of 11 sites. Four of those are complex ions, which we calculated in salts of our own choice. We haven't compared this nucleus's calculated couplings with measured ones.", "Spin–orbit coupling is left out, which can move the gradients at and beside Gd. In our tests it moved some heavy elements' by next to nothing, and Bi's in Bi₂Se₃ by over half.", "The gradients are those of the magnetic state, whose order, uneven filling of the orbitals or slight distortion can give a site a gradient or an asymmetry that the structure's symmetry forbids.", "The remaining notes are on the crystal's structure and ground state.", "r²SCAN can choose the wrong magnetic order in a metal."], "caution": "The crystal's structure or ground state is in some doubt; see the notes after the results.", "structure": {"cell": {"a": 9.851, "b": 12.428, "c": 5.782}, "sites": [["Gd", "8j", 0.2311, 0.3619, 0], ["Ru", "4a", 0, 0, 0.25], ["Ru", "8j", 0.0925, 0.6466, 0], ["Ge", "4b", 0.5, 0, 0.25], ["Ge", "8g", 0, 0.2085, 0.25], ["Ge", "8j", 0.1731, 0.0895, 0]], "relaxed_in": "r²SCAN", "starting_structure": "a calculated one from the Open Quantum Materials Database"}, "values": {"sites": {"Ru1": {"isomer_shift_mm_per_s": -0.51, "quadrupole_coupling_mm_per_s": 0.49, "Vzz_1e21_V_per_m2": 6.27, "asymmetry": 0.73, "Vzz_axis": "along b (towards a neighbouring Ge)", "contact_hyperfine_field_T": null}, "Ru2": {"isomer_shift_mm_per_s": -0.41, "quadrupole_coupling_mm_per_s": -0.35, "Vzz_1e21_V_per_m2": -4.49, "asymmetry": 0.54, "Vzz_axis": "towards a neighbouring Ge", "contact_hyperfine_field_T": null}}, "mean_isomer_shift_mm_per_s": -0.44}, "ground_state": {"method": "r²SCAN", "program": "dft", "energy_above_hull_meV_per_atom": 0, "magnetic_order": "antiferromagnetic", "kind_of_order_is_decided_in_this_method": false}, "notes_on_the_results": {"notes": ["At Ru1 the calculation gives a contact hyperfine field of zero.", "At Ru2 the calculation gives a contact hyperfine field of zero.", "By Löwdin's projections, Ru1's d orbitals hold 7.47 electrons, and dxy + dx²−y² − (dxz + dyz)/2 − dz² is +0.11, with z along the axis of Vzz; Ru2's d orbitals hold 7.53 electrons, and dxy + dx²−y² − (dxz + dyz)/2 − dz² is −0.17, with z along the axis of Vzz. These counts move charge from anions to cations, so they compare only between sites with like neighbours, and to about 0.03 electron. A positive imbalance makes Vzz more positive, but uneven p orbitals, which aren't counted, often outweigh it.", "The remaining notes are on the crystal's structure and ground state.", "The magnetic order is undecided, since the lowest states are too close to rank with confidence."]}, "run_times": {"this_property": ["r²SCAN single point with electric field gradients, 2 runs (20 atoms, spin-polarised): 2.9 min (288 k-points) and 6.1 min (576 k-points) on 16 vCPUs (AMD EPYC).", "r²SCAN single point (20 atoms, 288 k-points, spin-polarised): 3.2 min on 16 vCPUs (AMD EPYC).", "Together these used 3.2 vCPU-hours."]}}